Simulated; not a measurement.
{"formula": "Cs2LaYSe4", "space_group": "P2/m", "property": "band gap", "method": {"name": "HSE06, without phonons or spin–orbit coupling, but for the values that name the coupling", "program": "dft", "known_error": "In our tests on 150 semiconductors to which it gave 1 to 4 eV, HSE06 missed the measured gap by 0.3 eV on average, and was up to about 1 eV too narrow in ionic ones."}, "notes": ["The change that spin–orbit coupling makes to the gap is from HSE06 made self-consistent with it.", "In our tests on 16 gaps under 4 eV, HSE06 with the coupling was 0.2 eV narrower than measured on average, and it can be 1 eV narrower in an ionic crystal."], "structure": {"cell": {"a": 7.512, "b": 4.334, "c": 8.688, "beta": 106.69}, "sites": [["Cs", "1a", 0, 0, 0], ["Cs", "1e", 0.5, 0.5, 0], ["La", "1f", 0, 0.5, 0.5], ["Y", "1g", 0.5, 0, 0.5], ["Se", "2m", 0.2418, 0, 0.6919], ["Se", "2n", 0.2809, 0.5, 0.3119]], "relaxed_in": "r²SCAN+rVV10", "starting_structure": "a calculated one from the Alexandria database"}, "values": {"band_gap_eV": 2.73, "gap_type": "direct", "valence_top_at": "Γ", "conduction_bottom_at": "Γ", "least_direct_gap_eV": 2.73, "band_gap_with_spin_orbit_eV": 2.59, "least_direct_gap_with_spin_orbit_eV": 2.59}, "ground_state": {"method": "r²SCAN+rVV10", "program": "dft", "energy_above_hull_meV_per_atom": 9, "band_gap_eV": 2.27, "magnetic_order": "none"}, "run_times": {"this_property": ["HSE06 single point with band energies, 2 runs (8 atoms): 18 s (16 k-points, bands at 3 k-points) and 31 s (48 k-points, bands at 4 k-points) on 16 vCPUs (Intel Xeon).", "r²SCAN+SOC single point with band energies (8 atoms, 24 k-points, with a search for the band edges over many further k-points): 17 s on 16 vCPUs (Intel Xeon).", "HSE06+SOC single point with band energies (8 atoms, 16 k-points, bands at 1 k-point): 85 s on 16 vCPUs (Intel Xeon).", "r²SCAN single point, 2 runs (8 atoms): 19 s (36 k-points) and 37 s (140 k-points) on 4 vCPUs (Intel Xeon).", "r²SCAN single point with band energies, 2 runs (8 atoms, 36 k-points): 23 s (bands at 96 k-points) and 25 s (bands at 21 k-points) on 4 vCPUs (Intel Xeon).", "Together these used 47 vCPU-minutes."]}}